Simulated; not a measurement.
{"formula": "Na3Tm2InSe6", "space_group": "C2/m", "property": "point defect", "of": {"defect": "Se vacancy", "site": ["Se", "8j", 0.2409, 0.3353, 0.7289]}, "method": {"name": "DD-RSH-CAM supercell at one k-point, with the atoms held where r²SCAN+rVV10 left them after a search in PBEsol, and corrected for its size", "program": "VASP 6.6.1, with our DFT code for the band gap and the permittivities, and pydefect 0.10.1 for the correction", "known_error": "Seven anion vacancies' levels were 0.2 eV from measured ones on average."}, "notes": ["Only the nearest neighbours are listed, so longer bonds may be left out.", "The remaining notes are on the crystal's structure and ground state.", "Tm is calculated as trivalent, with its 4f electrons held in the core, so their moment and levels are left out. Its PAW file is pslibrary's, regenerated with an added f projector that was set by agreement with VASP.", "Tm's empty 4f level may really lie below the conduction band, and narrow the gap.", "The gap in r²SCAN+rVV10 is typically 20 to 30% too narrow, by our tests."], "caution": "Some of these results are doubtful; see the notes after them.", "structure": {"cell": {"a": 6.973, "b": 12.076, "c": 7.272, "beta": 108.61}, "sites": [["Na", "2a", 0, 0, 0], ["Na", "4g", 0, 0.3342, 0], ["Tm", "4h", 0, 0.1667, 0.5], ["In", "2d", 0, 0.5, 0.5], ["Se", "4i", 0.247, 0, 0.7281], ["Se", "8j", 0.2409, 0.3353, 0.7289]], "relaxed_in": "r²SCAN+rVV10", "starting_structure": "a calculated one from the Alexandria database"}, "values": {"host_band_gap_eV": 2.67, "stable_charges": [2, 0], "further_charges_may_be_stable": true, "transition_levels": [{"charges": "+2/0", "above_valence_band_eV": 1.76, "below_conduction_band_eV": 0.91}]}, "ground_state": {"method": "r²SCAN+rVV10", "program": "our DFT code", "energy_above_hull_meV_per_atom": 19, "magnetic_order_without_4f_moments": "none"}, "notes_on_the_results": {"notes": ["Charges from +2 to 0 were calculated, in a supercell of 48 atoms whose images lie 10.8 Å apart. There, at one mean-value k-point, away from Γ, VASP relaxed eight defect structures with PBEsol, and then, with r²SCAN+rVV10, the best at each charge that the defect held. A relaxation stops, often at its first step in the second functional, once it is predicted to gain under 4 meV more in the first or 8 meV in the second, and that gain is counted. One that runs out of steps may have up to 50 meV left. The size correction (after Kumagai and Oba) uses a static permittivity of 9.2 to 16.6 by axis. Of two sites it is on the one that is lowest at a charge of +2, by 0.02 eV in PBEsol. Its other charges were started only there, and on another site its levels may differ.", "VASP then ran DD-RSH-CAM on three of the defect's structures and on the perfect cell, with the atoms held. Those are the states that were stable in r²SCAN or might become so, and the hybrid hasn't tested any other charge. The valence-band top is the perfect cell's highest level, moved by r²SCAN's step from its k-point to the true top, and the gap of 2.7 eV is DD-RSH-CAM's by our DFT code. The 4f electrons of Tm are held in the core, so any band edge, level or trapping that they would bring is left out. DD-RSH-CAM's share of exact exchange falls from 100% at short range to 17% at long range, which is the inverse of the crystal's electronic permittivity, and is half way between at 0.4 Å.", "As the Fermi level rises through the gap, the defect's charge goes from +2 to 0. (+2/0) lies 1.76 eV above the valence-band top and 0.91 eV below the conduction-band bottom. It takes more than one electron at once (negative U), and there the charge +1 lies 0.19 eV higher. No negative state was found to be stable in the gap.", "Counting from the valence-band top, the study from r²SCAN+rVV10's energies, in HSE06's gap of 2.2 eV, has (+2/0) at 1.28 eV. That puts (+2/0) 0.93 eV below HSE06's conduction-band bottom.", "At a charge of +2, its nearest In (at first 2.79 Å away) moves about 0.35 Å outwards, its 2 nearest Tm (at first 2.82 Å away) move about 0.3 Å outwards, and its 3 nearest Na (at first 2.97 to 3.01 Å away) move about 0.2 Å outwards. At a charge of 0, one In atom nearby moves 1.1 Å towards the site, and then has 4 Se at 2.96 to 3.03 Å, 2 Tm at 3.53 to 3.56 Å and 2 Na at 3.56 Å.", "No run was made at a negative charge, since the search stops where PBEsol shows no level of the defect's own for more electrons, so such a state isn't ruled out."]}, "run_times": {"this_property": ["Our DFT code, r²SCAN DFPT permittivity and Born charges with their ground state (12 atoms, 60 k-points, 320-point k-mesh for the field's response in a reduced basis): 8.7 min on 16 vCPUs (Intel Xeon).", "Our DFT code, RPA@r²SCAN dielectric matrix at one q-point with its ground state (12 atoms, 3 k-points, 1,210 empty bands, 150 eV screening cutoff): 30 s on 16 vCPUs (Intel Xeon).", "Our DFT code, DD-RSH-CAM single point (12 atoms, 36 k-points): 1.8 min on 16 vCPUs (Intel Xeon).", "Our DFT code, DD-RSH-CAM's screened stand-in single point with band energies (12 atoms, 36 k-points, bands at 2 k-points): 5.4 min on 16 vCPUs (Intel Xeon).", "Our DFT code, r²SCAN single point, 2 runs (12 atoms): 21 s (32 k-points) and 47 s (135 k-points) on 4 vCPUs (Intel Xeon).", "Our DFT code, r²SCAN single point with band energies (12 atoms, 32 k-points, bands at 84 k-points): 12 s on 16 vCPUs (AMD EPYC).", "Our DFT code, r²SCAN single point with band energies, 3 runs (12 atoms): from 13 s (32 k-points, bands at 11 k-points) to 25 s (84 k-points, bands at 4 k-points) on 4 vCPUs (Intel Xeon), summing to 57 s.", "Our DFT code, HSE06 single point with band energies (12 atoms, 36 k-points, bands at 2 k-points): 97 s on 16 vCPUs (AMD EPYC).", "Our DFT code, r²SCAN DFPT Γ-point phonons, permittivity and Born charges with their ground state (12 atoms, 60 k-points, 320-point k-mesh for the field's response in a reduced basis): 15 min on 16 vCPUs (Intel Xeon).", "pydefect, finite-size charge corrections, 10 runs: 2 to 3 s each on 4 vCPUs (AMD EPYC), summing to 23 s.", "Its runs, timed or not, include those on the perfect crystal, and the semilocal search for the defect's structures."]}}